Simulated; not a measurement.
{"formula": "NiBr3", "space_group": "R-3", "property": "plasma frequency and Fermi velocity", "method": {"name": "r²SCAN+U+rVV10 (U = 2.4 eV on Ni)", "program": "The DFT code and BoltzTraP2 26.3.1", "known_error": "In our tests on 28 metals, its plasma frequencies missed the measured ones by 13% in the median and were mostly too high, most of all in the magnets Fe and FeSn, at 1.7 and 2.6 times the measured."}, "notes": ["BoltzTraP2 interpolated the bands from 455 irreducible k-points. The sums over the Fermi surface are at 300 K, without spin–orbit coupling. The plasma frequency is Drude's, unscreened. All electrons are taken to have one mean free path λ, which isn't calculated. Correlations that make electrons heavier are left out.", "These figures depend on the U, and this method can leave a real Mott insulator metallic.", "These are the figures of the magnetic order that is given, and can change much with that order.", "The remaining notes are on the crystal's structure and ground state.", "r²SCAN+U+rVV10 can choose the wrong magnetic order, or give one to a crystal that really has none."], "caution": "The crystal's structure or ground state is in some doubt; see the notes after the results.", "structure": {"cell": {"a": 6.159, "c": 18.452}, "sites": [["Ni", "6c", 0, 0, 0.1662], ["Br", "18f", 0.0019, 0.3508, 0.4213]], "relaxed_in": "r²SCAN+U+rVV10 (U = 2.4 eV on Ni)", "starting_structure": "a calculated one, made by putting other elements into a structure from the Materials Project or the Crystallography Open Database and relaxing it with the learned potential PET-OMat"}, "values": {"plasma_frequency_eV": 1.51, "rms_fermi_velocity_1e5_m_per_s": 1.53, "resistivity_times_mean_free_path_1e-16_ohm_m2": 36.2, "lowest_plasma_frequency_eV": 0.67, "highest_plasma_frequency_eV": 1.79, "resistivity_times_mean_free_path_along_best_axis_1e-16_ohm_m2": 26.7, "resistivity_times_mean_free_path_along_worst_axis_1e-16_ohm_m2": 125, "spin_polarisation_of_current_percent": 100}, "ground_state": {"method": "r²SCAN+U+rVV10", "program": "dft", "energy_above_hull_meV_per_atom": 163, "magnetic_order": "ferromagnetic", "kind_of_order_is_decided_in_this_method": false}, "notes_on_the_results": {"notes": ["The plasma frequency is 1.79 eV in the ab plane and 0.67 along c, with a root mean square of 1.51.", "The resistivity times λ is 26.7 × 10⁻¹⁶ Ω m² in the ab plane and 125 along c, with a harmonic mean of 36.2.", "The mean plasma frequency is 1.51 eV for the majority spin and 0.01 eV for the minority spin, which add in squares. In these sums the two spins have 0.94 and 0.00 states per eV and atom. With one relaxation time, the current's spin polarisation is 100%, in favour of the majority spin.", "The remaining notes are on the crystal's structure and ground state.", "The magnetic order is undecided, since the lowest states are too close to rank with confidence.", "The crystal comes out as a metal with its U, which suits insulators: a U favours moments, and an order of charges or orbitals that would open a gap can be missed."]}, "run_times": {"this_property": ["r²SCAN+U+rVV10 single point with band energies, 5 runs (8 atoms, 8×8×8 k-mesh, spin-polarised): from 14 s (bands at 320 k-points) to 63 s (bands at 455 k-points) on 16 vCPUs, summing to 2.6 min.", "BoltzTraP2, band interpolation and Boltzmann transport, 3 runs (8 atoms, 10 bands): from 4 s (74 irreducible k-points) to 5 s (455 irreducible k-points) on 4 vCPUs (AMD EPYC), summing to 14 s.", "Together these used 43 vCPU-minutes."]}}